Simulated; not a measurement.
{"formula": "RbTlHg2Se4", "space_group": "I222", "property": "Bader charges", "method": {"name": "r²SCAN+rVV10, with Bader's analysis of the density", "program": "our DFT code", "known_error": "In our tests on over 100 crystals, our DFT code's and VASP's mean charges of an element differed by 0.01 e in the median, and by about 0.3 e at most, in perchlorates, where our DFT code's match a calculation with all the electrons."}, "notes": ["A Bader charge is not an oxidation state: in a salt it's usually smaller, and in an alloy it also counts how the atoms share the space.", "Our own script averages the atoms' charges, and gives any maximum of the density on a bond between two like atoms of a non-metal or metalloid to those atoms.", "The values leave out spin–orbit coupling.", "The remaining notes are on the crystal's structure and ground state.", "The gap in r²SCAN+rVV10 is typically 20 to 30% too narrow, by our tests."], "values": {"mean_charges_e": {"Rb": 0.82, "Tl": 0.75, "Hg": 0.36, "Se": -0.57}, "mean_basin_volumes_Å3": {"Rb": 28.2, "Tl": 24.9, "Hg": 27.5, "Se": 35.1}}, "structure": {"cell": {"a": 6.996, "b": 8.231, "c": 8.766}, "sites": [["Rb", "2a", 0, 0, 0], ["Tl", "2c", 0, 0, 0.5], ["Hg", "4j", 0, 0.5, 0.1822], ["Se", "8k", 0.2231, 0.187, 0.3247]], "relaxed_in": "r²SCAN+rVV10", "starting_structure": "a calculated one from the Alexandria database"}, "ground_state": {"method": "r²SCAN+rVV10", "program": "our DFT code", "energy_above_hull_meV_per_atom": 10, "magnetic_order": "none"}, "run_times": {"this_property": ["Our DFT code, r²SCAN+rVV10 single point with Bader charges (8 atoms, 144 k-points): 35 s on 4 vCPUs (Intel Xeon)."]}}